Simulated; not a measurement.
{"formula": "AlSiCN", "space_group": "P3m1", "property": "phonon spectrum", "method": {"name": "harmonic phonons by finite displacements in r²SCAN", "program": "The DFT code for the forces and phonopy 4.13 for the interpolation, with our own scripts for the force constants and sums", "known_error": "In our tests of r²SCAN on insulators without moments, the highest optical frequency at Γ, without any longitudinal shift, was typically 1.3% from the measured one (91 crystals) and the entropy at 298 K 1.2% (62), with nine in ten within about 6 and 4%, but one soft polar mode was 30% too low."}, "notes": ["The force constants are from frozen waves at 14 distinct wavevectors, on a superlattice that is at least 14 Å across.", "The LO–TO splitting is from Born charges and ε∞ found by perturbation theory with r²SCAN.", "The optical frequencies at Γ are without the shift of the longitudinal modes.", "The sums over the modes are given whether or not the crystal survives to each temperature, and leave out anharmonicity and thermal expansion.", "An instability between the calculated wavevectors could be missed, as could a weak one to a uniform strain.", "The Debye temperature is that of a Debye spectrum with the same mean frequency, and can lie far from the usual one, which rests on the sound waves.", "The dispersion's lines are in the reciprocal axes of the conventional cell, and run from Γ up to the wave that doubles the primitive cell. A point with * is interpolated, which is least sure for the lowest branches, and can make a real mode imaginary. At ζ = 0 the longitudinal modes have their shift for that direction.", "The remaining notes are on the crystal's structure and ground state.", "The gap in r²SCAN is typically 20 to 30% too narrow, by our tests."], "structure": {"cell": {"a": 3.091, "c": 5.022}, "sites": [["Al", "1a", 0, 0, 0], ["Si", "1b", "1/3", "2/3", 0.4894], ["C", "1a", 0, 0, 0.6011], ["N", "1b", "1/3", "2/3", 0.1293]], "relaxed_in": "r²SCAN", "starting_structure": "a calculated one from the Materials Project"}, "values": {"has_imaginary_modes": false, "highest_frequency_cm-1": 981, "optical_frequencies_at_gamma_cm-1": [258, 258, 548, 657, 657, 703, 793, 801, 801], "highest_longitudinal_frequency_at_gamma_cm-1": 981, "frequencies_at_zone_boundary_cm-1": {"A": [159, 159, 217, 217, 357, 390, 657, 657, 799, 799, 864, 902], "M": [249, 323, 366, 421, 534, 546, 663, 697, 730, 764, 780, 859], "L": [275, 297, 328, 344, 579, 608, 663, 697, 740, 763, 780, 846]}, "dispersion_cm-1": {"(ζ, 0, 0)": {"ζ = 0": [0, 0, 0, 258, 259, 548, 657, 691, 703, 793, 801, 981], "ζ = 1/8*": [98, 109, 182, 280, 318, 536, 658, 687, 718, 791, 797, 972], "ζ = 1/4*": [187, 197, 326, 334, 428, 514, 661, 682, 726, 786, 788, 939], "ζ = 3/8*": [233, 282, 356, 424, 483, 541, 662, 687, 722, 774, 783, 889], "ζ = 1/2": [249, 323, 366, 421, 534, 546, 663, 697, 730, 764, 780, 859]}, "(ζ, ζ, 0)": {"ζ = 0": [0, 0, 0, 258, 259, 548, 657, 691, 703, 793, 801, 981], "ζ = 1/6": [225, 244, 351, 365, 439, 508, 669, 678, 720, 782, 796, 923], "ζ = 1/4*": [314, 339, 408, 436, 469, 521, 675, 697, 706, 762, 800, 875], "ζ = 1/3": [353, 393, 393, 479, 489, 495, 680, 706, 715, 741, 793, 861], "ζ = 1/2": [249, 323, 366, 421, 534, 546, 663, 697, 730, 764, 780, 859]}, "(0, 0, ζ)": {"ζ = 0": [0, 0, 0, 258, 258, 571, 657, 657, 793, 801, 801, 938], "ζ = 1/8*": [48, 48, 102, 255, 255, 554, 658, 658, 801, 801, 802, 936], "ζ = 1/4*": [95, 95, 199, 245, 245, 510, 658, 658, 801, 801, 823, 927], "ζ = 3/8*": [137, 137, 229, 229, 289, 449, 657, 657, 800, 800, 848, 913], "ζ = 1/2": [159, 159, 217, 217, 357, 390, 657, 657, 799, 799, 864, 902]}}, "density_of_states": {"bin_width_cm-1": 50, "percent_of_modes": [0, 0, 1, 2, 4, 9, 8, 8, 5, 4, 7, 4, 0, 16, 9, 15, 2, 5, 3, 0]}, "mean_frequency_cm-1": 565, "mean_frequency_by_element_cm-1": {"Al": 420, "Si": 480, "C": 723, "N": 637}, "debye_temperature_of_the_mean_frequency_K": 1084, "widest_gap_cm-1": 41, "branch_groups": [{"branches": 6, "range_cm-1": [0, 608], "kinetic_energy_percent": {"Al": 42, "Si": 39, "N": 10}}, {"branches": 6, "range_cm-1": [649, 981], "kinetic_energy_percent": {"C": 41, "N": 40, "Si": 11}}], "zero_point_energy_meV_per_atom": 105.1, "vibrational_free_energy_meV_per_atom": {"50 K": 105, "100 K": 105, "200 K": 102, "298 K": 95, "600 K": 46, "1000 K": -69}, "vibrational_entropy_J_per_K_mol_atoms": {"50 K": 0.1, "100 K": 0.9, "200 K": 4.5, "298 K": 9.1, "600 K": 21.7, "1000 K": 33.2}, "isochoric_heat_capacity_J_per_K_mol_atoms": {"50 K": 0.3, "100 K": 2.5, "200 K": 8.9, "298 K": 14.1, "600 K": 21.1, "1000 K": 23.4}, "isochoric_specific_heat_at_298_K_J_per_g_K": 0.695, "mean_on_site_force_constant_N_per_m": {"Al": 324, "Si": 443, "C": 395, "N": 359}, "rms_displacement_along_one_axis_at_298_K_Å": {"Al": 0.055, "Si": 0.05, "C": 0.056, "N": 0.056}, "rms_displacement_along_one_axis_at_0_K_Å": {"Al": 0.042, "Si": 0.039, "C": 0.047, "N": 0.047}, "rms_displacement_by_axis_at_298_K_Å": {"Al": {"c": 0.057, "perpendicular to c": 0.054}, "Si": {"c": 0.051, "perpendicular to c": 0.05}, "C": {"c": 0.058, "perpendicular to c": 0.055}, "N": {"c": 0.055, "perpendicular to c": 0.057}}}, "ground_state": {"method": "r²SCAN", "program": "dft", "energy_above_hull_meV_per_atom": 38, "magnetic_order": "none"}, "notes_on_the_results": {"notes": ["The zone's boundary is listed only where a wave doubles the cell. The softest mode there has 40% of its kinetic energy on Si, 28% on Al, 17% on N and 14% on C, and moves the atoms mostly perpendicular to c."]}, "run_times": {"this_property": ["r²SCAN single point, 111 runs: from 3 s (4 atoms, 288 k-points) to 82 s (24 atoms, 48 k-points) on 4 vCPUs, summing to 22 min.", "r²SCAN DFPT permittivity and Born charges with their ground state (4 atoms, 243 k-points, further k-points of its own for the field's response): 6 s on 4 vCPUs (AMD EPYC).", "phonopy, phonon spectrum and thermal properties from given force constants (4 atoms): 2 s on 4 vCPUs (Intel Xeon).", "phonopy, phonon density of states from given force constants (4 atoms): 2 s on 4 vCPUs (AMD EPYC).", "phonopy, phonon dispersion from given force constants (4 atoms): 1 s on 4 vCPUs (Intel Xeon).", "Together these used 90 vCPU-minutes."]}}